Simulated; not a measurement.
{"formula": "CsMgSbTe3", "space_group": "P2_1/m", "property": "relaxed structure and formation energy", "method": {"name": "r²SCAN+rVV10", "program": "dft"}, "notes": ["A learned potential took the relaxation's first steps, and DFT finished it. No distortion of lower symmetry was looked for, except any that an order of spins or orbitals brings, so the crystal may be unstable against one.", "The values with spin–orbit coupling rest on a further run, with no atom moved. All the others leave it out.", "The hull is built from a list of measured and predicted phases of these elements, in the same method. Most of those were relaxed by a learned potential and then loosely by DFT, which in a few left the potential's cell as it was.", "A label such as Te1 counts that element's sites, in the structure's order.", "The formation energy is relative to bcc Cs, hcp Mg, rhombohedral Sb and trigonal Te.", "Our list of phases has no other structure of this formula, so none was compared.", "The gap in r²SCAN+rVV10 is typically 20 to 30% too narrow, by our tests.", "With spin–orbit coupling a gap in r²SCAN+rVV10 is usually too narrow, so it needn't be nearer the real one than the gap without."], "values": {"formation_energy_eV_per_atom": -0.778, "energy_above_hull_meV_per_atom": 18, "cohesive_energy_eV_per_atom": 2.93, "band_gap_eV": 1.28, "gap_is_direct": false, "least_direct_gap_eV": 1.57, "density_g_per_cm3": 4.7, "volume_Å3_per_atom": 38.97, "magnetic_order": "none", "formation_energy_with_spin_orbit_eV_per_atom": -0.769, "band_gap_with_spin_orbit_eV": 1.15, "least_direct_gap_with_spin_orbit_eV": 1.36, "dimensions_of_bonding": 3, "is_polar": false, "nearest_neighbours_Å": {"Mg–Te": 2.79, "Sb–Te": 2.85, "Cs–Te": 3.84}, "neighbours": {"Cs": "7 Te at 3.84 to 3.93 Å", "Mg": "4 Te (1 at 2.79, 2 at 2.80 and 1 at 2.85 Å) [MgTe₄ tetrahedron, angles 106 to 113°]", "Sb": "6 Te at 2.85 to 3.48 Å", "Te1": "1 Mg at 2.79 Å, 2 Sb at 3.09 Å and 3 Cs (1 at 3.85 and 2 at 3.93 Å)", "Te2": "3 Sb (1 at 2.85 and 2 at 3.13 Å) and 2 Cs at 3.84 Å", "Te3": "3 Mg (2 at 2.80 and 1 at 2.85 Å), 1 Sb at 3.48 Å and 2 Cs at 3.91 Å"}, "shortest_distances_of_other_pairs_Å": {"Mg–Mg": 3.39, "Mg–Sb": 3.81}, "lowest_mixture_of_other_formulas": [{"formula": "Cs2Mg3Te4", "space_group": "Ibam", "share_of_atoms": 0.5, "formation_energy_eV_per_atom": -1.228, "structure_is_from": "OQMD"}, {"formula": "Cs3Sb7Te12", "space_group": "Cm", "share_of_atoms": 0.407, "formation_energy_eV_per_atom": -0.417, "structure_is_by_analogy": true}, {"formula": "Sb2Te3", "space_group": "R-3m", "share_of_atoms": 0.093, "formation_energy_eV_per_atom": -0.128, "structure_is_from": "the Materials Project"}], "energy_above_that_mixture_meV_per_atom": 18}, "structure": {"cell": {"a": 10.095, "b": 4.515, "c": 10.939, "beta": 110.26}, "sites": [["Cs", "2e", 0.2166, 0.25, 0.2525], ["Mg", "2e", 0.0871, 0.25, 0.6156], ["Sb", "2e", 0.67, 0.25, 0.1206], ["Te", "2e", 0.1216, 0.25, 0.8801], ["Te", "2e", 0.529, 0.25, 0.8453], ["Te", "2e", 0.7952, 0.25, 0.4597]], "relaxed_in": "r²SCAN+rVV10", "before_relaxation": {"source": "a calculated one from the Alexandria database", "space_group": "P2_1/m", "cell": {"a": 10.406, "b": 4.57, "c": 11.141, "beta": 110.64}, "sites": [["Cs", "2e", 0.2093, 0.25, 0.2445], ["Mg", "2e", 0.0876, 0.25, 0.6122], ["Sb", "2e", 0.6659, 0.25, 0.1253], ["Te", "2e", 0.1305, 0.25, 0.8753], ["Te", "2e", 0.5318, 0.25, 0.8499], ["Te", "2e", 0.7989, 0.25, 0.4629]]}}, "notes_on_the_results": {"notes": ["Through its 4 Te, Mg shares edges with 2 Mg and 2 Sb, and corners with 2 Mg (Mg–Te–Mg 107°) and 1 Sb. Through its 6 Te, Sb shares edges with 2 Mg and 4 Sb, and a corner with 1 Mg. That count leaves out Cs.", "No moments survive from a start with parallel spins.", "The band gap is indirect, from a point near k = (0, 0.19, 0.5) to the zone-boundary point k = (0.5, 0, 0). The least direct gap lies at the zone-boundary point k = (0.5, 0, 0). Here k is in the reciprocal axes of the conventional cell."], "on_the_method": {"known_error": "On compounds with a large volume per atom in our tests, it missed measured formation enthalpies by 0.06 eV per atom and volumes by 1.7% on average. Its competing phases and elements may have used any of our builds. Put on one zero, their energies agreed within 0.13 meV per atom in nine of ten, but about one magnetic run in fifty ended in another state."}}, "run_times": {"relaxation_and_ground_state": ["The learned potential PET-MAD, first guess at the structure, which DFT may not use (12 atoms): 13 s on 4 vCPUs (AMD EPYC).", "r²SCAN+rVV10 single point, 2 runs (12 atoms): 7 s (16 k-points) and 18 s (24 k-points, spin-polarised) on 4 vCPUs (Intel Xeon).", "r²SCAN+rVV10 relaxation, 2 runs (12 atoms): 6 s (80 k-points, 2 steps) and 18 s (24 k-points, 9 steps) on 16 vCPUs.", "r²SCAN+rVV10 single point with band energies, 2 runs (12 atoms, 30 k-points): 7 s (bands at 30 k-points) and 23 s (bands at 58 k-points) on 16 vCPUs (Intel Xeon).", "r²SCAN+rVV10+SOC single point with band energies, 2 runs (12 atoms, 16 k-points): 22 s (bands at 12 k-points) and 22 s (with a search for the band edges over many further k-points) on 16 vCPUs (Intel Xeon).", "Together these used 29 vCPU-minutes."]}}